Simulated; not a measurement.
{"formula": "K2HfSi3O9", "space_group": "P6_3/m", "property": "band gap", "method": {"name": "HSE06, without phonons or spin–orbit coupling, but for the values that name the coupling", "program": "dft"}, "notes": ["The change that spin–orbit coupling makes to the gap is from HSE06 made self-consistent with it."], "values": {"band_gap_eV": 6.66, "gap_type": "indirect", "valence_top_at": "M", "conduction_bottom_at": "Γ", "least_direct_gap_eV": 6.84, "least_direct_gap_at": "Γ", "band_gap_with_spin_orbit_eV": 6.66, "least_direct_gap_with_spin_orbit_eV": 6.83}, "structure": {"cell": {"a": 6.914, "c": 10.197}, "sites": [["K", "4f", "1/3", "2/3", 0.0549], ["Hf", "2b", 0, 0, 0], ["Si", "6h", 0.385, 0.1246, 0.25], ["O", "6h", 0.4845, 0.3962, 0.25], ["O", "12i", 0.0168, 0.7628, 0.6161]], "relaxed_in": "r²SCAN", "starting_structure": "a calculated one from the Open Quantum Materials Database"}, "ground_state": {"method": "r²SCAN", "program": "dft", "energy_above_hull_meV_per_atom": 0, "band_gap_eV": 5.61, "band_gap_with_spin_orbit_eV": 5.61, "magnetic_order": "none"}, "notes_on_the_results": {"on_the_method": {"known_error": "In our tests on 19 crystals other than halides to which it gave over 6 eV, HSE06 missed the measured gap, mostly an edge of absorption, by 0.65 eV on average, and was usually too narrow."}}, "run_times": {"this_property": ["HSE06 single point with band energies, 2 runs (30 atoms, 18 k-points): 23 s (bands at 1 k-point) and 49 s (bands at 2 k-points) on 16 vCPUs (Intel Xeon).", "HSE06+SOC single point with band energies (30 atoms, 18 k-points, bands at 1 k-point): 88 s on 32 vCPUs (Intel Xeon).", "Together these used 66 vCPU-minutes."]}}